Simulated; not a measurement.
{"formula": "V4GaSnN2", "space_group": "P-6m2", "property": "magnetocrystalline anisotropy and orbital moments", "method": {"name": "r²SCAN with spin–orbit coupling, in the projected form, by second variation, summed by tetrahedra", "program": "dft", "known_error": "On 20 ferromagnetic metals in our tests, given their measured structures and orders, it had the measured easy direction for 16 and the anisotropy constant within a factor of two for 10, but another order can reverse its sign. r²SCAN has no unique form for spins that can tilt. On 60 random magnets with small cells, in the DFT code but with smearing, older PAW data and coarser k-meshes, the spin–orbit part in its multicollinear form, which we trust less, differed from the projected form's by a median of 21%, and had the other sign for 6. In the projected form, second variation came within 10% of self-consistent runs for 56 of the 58 of those that had both."}, "notes": ["In the calculated order, spins are opposed in all of the V1–V2 pairs at 2.66 Å and in none of the V1–V1 pairs at 3.06 Å. An element's sites are numbered as they come in the structure. The real crystal's pattern can be another.", "The anisotropy is for 0 K, and includes the dipolar energy. We haven't tested the orbital moments against measurements.", "The remaining notes are on the crystal's structure and ground state.", "r²SCAN can give a metal moments that are too large, or that the real one lacks, and can choose the wrong order."], "values": {"anisotropy_constant_MJ_per_m3": 0.14, "anisotropy_energy_meV_per_magnetic_atom": 0.022, "easy_axis": "c", "direction_is_clear_of_the_k_point_error": true, "orbital_moments_μB": {"spins along c": {"V1": -0.013, "V2": -0.011}, "spins along a": {"V1": -0.013, "V2": -0.017}}}, "structure": {"cell": {"a": 3.06, "c": 12.647}, "sites": [["V", "2g", 0, 0, 0.3206], ["V", "2h", "1/3", "2/3", 0.1631], ["Ga", "1a", 0, 0, 0], ["Sn", "1d", "1/3", "2/3", 0.5], ["N", "2i", "2/3", "1/3", 0.2433]], "relaxed_in": "r²SCAN", "starting_structure": "a calculated one from the Open Quantum Materials Database"}, "ground_state": {"method": "r²SCAN", "program": "dft", "energy_above_hull_meV_per_atom": 89, "magnetic_order": "antiferromagnetic"}, "notes_on_the_results": {"notes": ["Spin–orbit coupling is added to the collinear state by second variation. In r²SCAN the spin moments within atomic spheres are V1 ±1.11, V2 ±1.06, Sn ±0.05 μB.", "The easy axis is c. Spins at right angles to it, along a, cost 0.0219 meV per magnetic atom more, so K = 0.137 MJ/m³, to within about 0.035 from the k-points and how they are summed.", "In meV per magnetic atom, the energy along a less that along c is made of +0.047 from spin–orbit coupling in second variation with smearing, +0.001 from removing the smearing and −0.027 from the dipolar fields between the atoms (without a sample's shape). Half the change in each element's spin–orbit energy is V +0.029, Ga −0.002, Sn +0.020, N +0.001. That splits what two elements cause together equally between them, and would add up to the first part if second order were exact.", "Orbital moments are means over a site's atoms, projected on orthogonalised (Löwdin) atomic orbitals, in second variation, and positive where parallel to the atom's spin.", "The dipolar part is summed over the spin density of the run without spin–orbit coupling. It leaves out each atom's field on itself, taking an atom to be all the points that lie nearest to it. With touching spheres as the atoms, it would be −0.024 meV per magnetic atom, in place of −0.027.", "In its projected form, r²SCAN sees the spin density only along the direction that is being tested, so a tilt of the spins away from that direction has no exchange field.", "The finest k-mesh has 2,304 points. The directions' energies are summed on it by tetrahedra, which have no smearing but converge more slowly with the k-mesh. The density, the spin and orbital moments and the elements' shares have a Gaussian smearing of 0.1 eV. The PAW data and the cutoff, of 561 eV, are the defaults of the DFT code."]}, "run_times": {"this_property": ["r²SCAN single point (16 atoms, 288 k-points, spin-polarised): 39 s on 4 vCPUs (Intel Xeon).", "NumPy and SciPy, dipolar sum over the spin density: 9 s on 4 vCPUs (Intel Xeon).", "r²SCAN single point with force-theorem magnetic anisotropy, continued from the converged state, 2 runs (16 atoms, 288 k-points, spin-polarised): 2.6 min and 9.0 min (2,304-point k-mesh for the non-self-consistent bands) on 4 vCPUs (Intel Xeon).", "Together these used 50 vCPU-minutes."]}}